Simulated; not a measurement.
{"formula": "C12H12N2O2", "space_group": "P2_1/c", "property": "orbital make-up of the electronic states", "method": {"name": "r²SCAN+rVV10, with Löwdin's projections of the states", "program": "our DFT code", "known_error": "In our tests on 61 crystals, our DFT code and VASP agreed within 0.05 eV on a centre and 1 point on a share nine times in ten, but another choice of orbitals often changes a share by 10 to 60% of itself, and typically moves a centre by 0.1 eV, or by 0.3 for an early metal's d and 0.7 for a metal's p."}, "notes": ["Our DFT code projects the states on free atoms' orbitals, made orthogonal by Löwdin's method, and our own script averages over energy, so counts and shares are approximate.", "A shell's centre is the mean energy of the middle 80% of its filled states, over all its element's atoms, and its marks are the means around their 10% and 90% points. Its count includes its share of the bonds, so a formally empty shell has one too.", "What a shell has below the lowest energy that is counted, as in the 2s bands of N, O and F, is left out, so its count can be short.", "Energies are from the valence-band top, and states are counted down to −12 eV. A shell may have gaps between its marks, so its centre is a mean and needn't be a level. Weight in a distant band can pull a mark far out, and the centre too.", "The shares of the highest filled and the lowest empty state are means over any states that are degenerate with them. Those within 0.3 eV can differ, since a flatter band nearby can outweigh that state.", "The rest of the states lies in shells that aren't named, such as most elements' outer s, or in no orbital, as between the atoms.", "The remaining notes are on the crystal's structure and ground state.", "In a crystal of molecules, the gap in r²SCAN+rVV10 was typically 35 to 45% narrower than by G₀W₀ in our tests."], "values": {"filled_shells": {"C 2p": {"electrons_per_atom": 2.8, "centre_eV": -4.69, "lower_mark_eV": -9.4, "upper_mark_eV": -1.0}, "H 1s": {"electrons_per_atom": 0.7, "centre_eV": -5.56, "lower_mark_eV": -9.6, "upper_mark_eV": -2.2}, "O 2p": {"electrons_per_atom": 4.8, "centre_eV": -3.03, "lower_mark_eV": -7.5, "upper_mark_eV": -0.2}, "N 2p": {"electrons_per_atom": 3.6, "centre_eV": -3.6, "lower_mark_eV": -9.3, "upper_mark_eV": -0.6}}, "shares_within_0.3_eV_of_the_valence_band_top_percent": {"O 2p": 63, "C 2p": 27, "N 2p": 5, "H 1s": 1, "the rest": 5}, "shares_within_0.3_eV_of_the_conduction_band_bottom_percent": {"C 2p": 66, "N 2p": 24, "H 1s": 2, "O 2p": 1, "the rest": 6}, "shares_of_the_highest_filled_state_percent": {"O 2p": 61, "C 2p": 26, "N 2p": 6, "H 1s": 1, "the rest": 5}, "shares_of_the_lowest_empty_state_percent": {"C 2p": 65, "N 2p": 24, "H 1s": 2, "O 2p": 1, "the rest": 7}}, "structure": {"cell": {"a": 5.344, "b": 7.572, "c": 11.681, "beta": 89.74}, "sites": [["C", "4e", 0.0268, 0.0264, 0.2275], ["C", "4e", 0.0928, 0.002, 0.341], ["C", "4e", 0.1381, 0.0062, 0.0161], ["C", "4e", 0.1852, 0.5339, 0.641], ["C", "4e", 0.3165, 0.5831, 0.8654], ["C", "4e", 0.4624, 0.6419, 0.7747], ["H", "4e", -0.0272, 0.0505, 0.4089], ["H", "4e", 0.1452, 0.5938, 0.2938], ["H", "4e", 0.2441, 0.5914, 0.4663], ["H", "4e", 0.3685, 0.1673, 0.9368], ["H", "4e", 0.3779, 0.606, 0.9524], ["H", "4e", 0.3632, 0.2109, 0.7097], ["O", "4e", 0.2274, 0.1792, 0.9923], ["N", "4e", 0.3995, 0.6181, 0.6649]], "relaxed_in": "r²SCAN+rVV10", "starting_structure": "a measured one from the Crystallography Open Database"}, "ground_state": {"method": "r²SCAN+rVV10", "program": "our DFT code", "energy_above_hull_meV_per_atom": 209, "magnetic_order": "none"}, "notes_on_the_results": {"notes": ["The remaining notes are on the crystal's structure and ground state.", "Its volume ends 7% smaller and its cell's b ends 7% shorter than in the measured structure from which it began. The calculation leaves out thermal and zero-point expansion."]}, "run_times": {"this_property": ["Our DFT code, r²SCAN+rVV10 single point with density of states (56 atoms, 60 k-points, 440-point k-mesh for the density of states): 63 s on 16 vCPUs (AMD EPYC)."]}}